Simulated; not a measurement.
{"formula": "Sr2SnGe", "space_group": "P2_1/m", "property": "electric field gradients and quadrupole couplings", "method": {"name": "r²SCAN", "program": "dft", "known_error": "In our tests on 74 crystals, 83 quadrupole couplings of various elements lay typically 10% from the measured ones, and within 25% four times in five, though small ones can be far off."}, "notes": ["The gradients are for atoms at rest. Vzz is the tensor's principal value of largest size. A coupling is the size of eQVzz/h, for the isotope's tabulated quadrupole moment Q (Stone, IAEA, INDC(NDS)-0833, 2021). A site's number counts its element's sites in the structure's order.", "Spin–orbit coupling is left out, which can move the gradients at and beside Sn. In our tests it moved some heavy elements' by next to nothing, and Bi's in Bi₂Se₃ by over half."], "caution": "Some of these results are doubtful; see the notes after them.", "structure": {"cell": {"a": 6.397, "b": 4.347, "c": 9.499, "beta": 105.3}, "sites": [["Sr", "2e", 0.1956, 0.25, 0.4261], ["Sr", "2e", 0.7142, 0.25, 0.9378], ["Sn", "2e", 0.6376, 0.25, 0.2853], ["Ge", "2e", 0.1352, 0.25, 0.7878]], "relaxed_in": "r²SCAN", "starting_structure": "a calculated one from the Alexandria database"}, "values": {"sites": {"Sr1": {"Vzz_1e21_V_per_m2": -1.86, "asymmetry": 0.88, "isotope": "87Sr", "quadrupole_coupling_size_MHz": 13.7, "highest_NQR_line_MHz": 2.14}, "Sr2": {"Vzz_1e21_V_per_m2": -1.97, "asymmetry": 0.82, "isotope": "87Sr", "quadrupole_coupling_size_MHz": 14.5, "highest_NQR_line_MHz": 2.29}, "Sn": {"Vzz_1e21_V_per_m2": -21.2, "asymmetry": 0.66}, "Ge": {"Vzz_1e21_V_per_m2": -11.5, "asymmetry": 0.47, "Vzz_axis": "at 89° to its shortest bond (to Sn)", "isotope": "73Ge", "quadrupole_coupling_size_MHz": 54.4, "highest_NQR_line_MHz": 8.91}}}, "ground_state": {"method": "r²SCAN", "program": "dft", "energy_above_hull_meV_per_atom": 14, "magnetic_order": "none"}, "notes_on_the_results": {"notes": ["By Löwdin's projections, Ge's p orbital along the axis of Vzz holds 1.21 electrons, and the two across it 0.92 each on average. These counts move charge from anions to cations, so they compare only between sites with like neighbours, and to about 0.03 electron. In our tests such counts followed large changes of a gradient, but not always those of about 10%.", "At Sr1, Sr2 and Sn, a coarser mesh of k-points may change the gradient by up to a quarter, or by 0.04 × 10²¹ V/m² where it is small.", "Where the asymmetry is near 1, Vzz's sign and axis say little."]}, "run_times": {"this_property": ["r²SCAN single point with electric field gradients, 2 runs (8 atoms): 14 s (700 k-points) and 29 s (1,638 k-points) on 16 vCPUs (AMD EPYC).", "r²SCAN single point (8 atoms, 360 k-points): 16 s on 16 vCPUs (AMD EPYC).", "Together these used 16 vCPU-minutes."]}}